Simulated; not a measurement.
{"material": "Pd on CdSe(0001)", "family": "semiconductors under one contact", "design": {"semiconductor": "CdSe", "face": "(0001)", "contact": "Pd"}, "name": "Pd on CdSe(0001)", "semiconductor": "CdSe", "semiconductor_face": "(0001)", "contact": "Pd", "contact_structure": "fcc", "contact_space_group": "Fm-3m", "spin": "none, so any magnetic order is left out", "terminating_element": null, "segregated_element": null, "method": "Periodic cells of alternating semiconductor and contact, each with two interfaces and its own orientation of the contact, which takes the strain. The learned potential PET-MAD chose each cell's endings and arrangement. Our DFT code then relaxed all but the semiconductor's middle in r²SCAN (PAW, 480 eV). A barrier joins r²SCAN's Fermi level to the bulk's HSE06 band edges through the electrostatic potential in that middle, with spin–orbit coupling in the valence edge. It is the named face's, and the interface energy is the mean of that face's and the opposite one's. The interface energy is against the bulk semiconductor and the strained contact, whose strain energy is the learned potential's, at the chemical potentials given, which are in the middle of any range that is left free, and against the pure element for any added atoms. That with no reservoir has each cell at the potentials that favour it least, of those that the two crystals allow. A relaxation has settled once its forces are under 0.12 eV/Å and the next step promises under 0.03 eV, or once they are under 0.35 eV/Å and two steps have gained under 0.03 eV.", "check_against_measurements": {"summary": "The calculated electron barriers were compared with 84 published values, for cleanly laid metals and a few silicides on 16 semiconductors, and their difference between two semiconductors under one contact was 0.42 eV off (root mean square), or 0.38 eV without two partly finished cases. Diamond, SiC, GaN and ZnO were then set aside, as their barriers had been 0.6 to 1.2 eV off in separate checks of changing the contact, and on the other eleven it was 0.30 eV off, against 0.58 eV for predicting none, with barriers that were 0.16 eV too low on average, and nearly 0.4 eV on ZnS, ZnTe and CdTe. The difference between two contacts on one III–V crystal was worse than predicting none, and so was that between two nitrides or other such compounds on Si or Ge. On Ge, counting a later comparison, six of the seven contacts that were calculated under 0.35 eV measure 0.49 to 0.60. The ordered alloys, InAs, GaSb, AlSb, AlP, BP, BAs, BeTe, CdSe, the polar faces of CdS, compound contacts on any of these but Si and Ge, hole barriers, interface energies and the effect of changing the face are unchecked.", "properties": {"electron barrier": {"bar": "missed, with an error in a change of 0.42 eV, against a bar of 0.40 and 1.50 for predicting no change, once two partly finished cases are counted", "least_change_taken_as_resolved": "0.45 eV"}}, "failed": {"a barrier's change between two contacts on one III–V crystal": "an error in a change of 0.22 eV, against a bar of 0.40 and 0.17 for predicting no change", "a barrier's change between two nitrides or other such compounds on Si or Ge": "an error in a change of 0.36 eV, against a bar of 0.40 and 0.26 for predicting no change"}}, "notes": ["on this polar face the barrier is rough, as the potential's slope in the semiconductor's middle is followed in a straight line to the face", "every interface is clean and at 0 K; the search lets the outer 3 to 4 Å of each crystal mix, which for a reactive metal can take up most or all of the contact, as that may be only 11 Å thick", "the search is short and can miss the lowest arrangement, and the barriers have no image lowering or band bending", "the k-mesh is shifted to leave out the zone's centre, so states at a band's very edge aren't sampled; a negative barrier means that the Fermi level lies in the band, and its size is rough", "VASP supplied the band edges' small steps from the k-mesh to the true extrema, and the spin–orbit shift", "the search could add or remove outer atoms, so the element that meets the contact needn't be the one that usually ends this face"], "caution": "Some of these results are doubtful; see the notes after them.", "electron_barrier_eV": 0.08, "hole_barrier_eV": 1.33, "hse06_band_gap_eV": 1.41, "interface_energy_J_per_m2": 0.34, "interface_energy_with_no_reservoir_J_per_m2": 0.56, "values_are": "means over the cells", "cells_without_a_result": 0, "barrier_standard_error_eV": 0.1, "barrier_standard_error_is": "from these cells' scatter", "chemical_potentials_against_the_elements_eV": {"Cd": -0.76, "Se": -0.76, "Pd": 0.0}, "cells": [{"contact_face": "(110)", "contact_strains_percent": [4.8, -3.7], "area_angstrom2": 65.4, "formula": "Cd28Pd55Se30", "electron_barrier_eV": 0.05, "hole_barrier_eV": 1.37, "interface_energy_J_per_m2": 0.26, "rough_electron_barrier_at_the_opposite_face_eV": 0.14, "depth_of_the_deepest_atom_whose_bonding_differs_from_the_bulks_angstrom": 4.4, "k_mesh": [4, 4, 1], "largest_force_eV_per_angstrom": 0.029, "relaxation_settled": true, "thickest_mixed_layer_angstrom": 0.4, "contact_atoms": 55, "contact_atoms_over_3.6_angstrom_from_the_semiconductors": 30, "structure_from_the_learned_potential": {"lattice_angstrom": [[0.0, 7.528, 0.0], [-8.692, 0.0, 0.0], [-3.599, -2.276, 37.06]], "species": ["Pd", "Pd", "Pd", "Pd", "Pd", "Pd", "Pd", "Pd", "Pd", "Pd", "Pd", "Pd", "Pd", "Pd", "Pd", "Pd", "Pd", "Pd", "Se", "Se", "Cd", "Cd", "Cd", "Cd", "Se", "Se", "Se", "Se", "Cd", "Cd", "Cd", "Cd", "Se", "Se", "Se", "Se", "Cd", "Cd", "Cd", "Cd", "Se", "Se", "Se", "Se", "Cd", "Cd", "Cd", "Cd", "Se", "Se", "Se", "Se", "Cd", "Cd", "Cd", "Cd", "Se", "Se", "Se", "Se", "Cd", "Cd", "Cd", "Cd", "Se", "Se", "Se", "Se", "Cd", "Cd", "Cd", "Cd", "Pd", "Se", "Se", "Se", "Se", "Pd", "Pd", "Pd", "Pd", "Pd", "Pd", "Pd", "Pd", "Pd", "Pd", "Pd", "Pd", "Pd", "Pd", "Pd", "Pd", "Pd", "Pd", "Pd", "Pd", "Pd", "Pd", "Pd", "Pd", "Pd", "Pd", "Pd", "Pd", "Pd", "Pd", "Pd", "Pd", "Pd", "Pd", "Pd", "Pd"], "cartesian_positions_angstrom": [[-5.433, 1.943, -16.262], [-5.432, 5.711, -16.263], [-8.347, 1.956, -16.224], [-2.518, 1.938, -16.224], [-2.518, 5.717, -16.225], [-8.347, 5.699, -16.223], [-3.986, 3.825, -14.901], [-6.883, 0.062, -14.903], [-6.896, 3.826, -14.849], [-3.969, 0.061, -14.85], [-1.067, 3.826, -14.783], [-1.106, 0.063, -14.783], [-5.438, 5.709, -13.38], [-5.431, 1.943, -13.38], [-2.518, 5.74, -13.349], [-8.349, 1.976, -13.347], [-2.523, 1.914, -13.343], [-8.347, 5.678, -13.342], [-3.988, 3.835, -12.476], [-6.881, 0.071, -12.474], [-3.964, 0.06, -11.89], [-6.907, 3.824, -11.891], [-1.064, 0.07, -11.848], [-1.115, 3.833, -11.847], [-0.096, 0.007, -9.332], [-2.087, 3.771, -9.332], [-4.373, -0.019, -9.288], [-6.504, 3.745, -9.288], [-6.597, 6.265, -8.438], [-8.676, 2.484, -8.381], [-2.199, 6.249, -8.381], [-4.278, 2.502, -8.438], [-6.519, 6.273, -5.757], [-8.692, 2.509, -5.757], [-2.173, 6.273, -5.757], [-4.346, 2.509, -5.757], [-4.346, 0.0, -4.877], [-6.519, 3.764, -4.877], [0.0, 0.0, -4.877], [-2.173, 3.764, -4.877], [-4.346, 0.0, -2.212], [-6.519, 3.764, -2.212], [0.0, 0.0, -2.212], [-2.173, 3.764, -2.212], [-6.519, 6.273, -1.332], [-8.692, 2.509, -1.332], [-2.173, 6.273, -1.332], [-4.346, 2.509, -1.332], [-6.519, 6.273, 1.332], [-8.692, 2.509, 1.332], [-2.173, 6.273, 1.332], [-4.346, 2.509, 1.332], [-4.346, 0.0, 2.212], [-6.519, 3.764, 2.212], [0.0, 0.0, 2.212], [-2.173, 3.764, 2.212], [-4.346, 0.0, 4.877], [-6.519, 3.764, 4.877], [0.0, 0.0, 4.877], [-2.173, 3.764, 4.877], [-6.519, 6.273, 5.757], [-8.692, 2.509, 5.757], [-2.173, 6.273, 5.757], [-4.346, 2.509, 5.757], [-6.611, 6.301, 8.375], [-8.693, 2.657, 8.417], [-2.088, 6.227, 8.444], [-4.144, 2.592, 8.506], [-4.341, 7.429, 8.962], [-6.404, 3.755, 9.217], [-0.06, 0.162, 9.301], [-1.963, 3.938, 9.824], [-4.653, 1.586, 11.056], [-2.103, 1.428, 11.451], [-4.482, 5.338, 11.431], [-7.189, 1.49, 11.459], [-7.96, 5.291, 11.482], [-6.141, 3.605, 12.262], [-3.158, 3.537, 12.371], [-0.407, 7.249, 12.343], [-0.422, 3.373, 12.361], [-6.1, 7.059, 12.422], [-3.243, 7.11, 12.527], [-4.709, 1.602, 13.866], [-1.756, 5.318, 13.905], [-1.818, 1.558, 13.901], [-7.54, 1.565, 13.88], [-7.641, 5.313, 13.932], [-4.684, 5.27, 13.961], [-0.348, 7.219, 15.281], [-6.144, 3.435, 15.292], [-0.346, 3.418, 15.285], [-3.226, 3.435, 15.302], [-6.123, 7.2, 15.294], [-3.248, 7.196, 15.319], [-7.58, 5.322, 16.658], [-7.585, 1.549, 16.644], [-1.788, 5.317, 16.672], [-1.788, 1.552, 16.662], [-4.693, 5.308, 16.688], [-4.687, 1.562, 16.658], [-0.335, 3.432, 18.045], [-0.338, 7.201, 18.046], [-3.239, 3.429, 18.066], [-3.243, 7.204, 18.065], [-6.139, 3.428, 18.062], [-6.133, 7.205, 18.059], [-1.787, 1.552, 19.442], [-1.798, 5.316, 19.444], [-4.693, 1.553, 19.458], [-4.68, 5.316, 19.466], [-7.575, 1.551, 19.446], [-7.58, 5.318, 19.438]]}, "structure_relaxed_in_r2scan": {"lattice_angstrom": [[0.0, 7.528, 0.0], [-8.692, 0.0, 0.0], [-3.594, -2.275, 37.094]], "species": ["Pd", "Pd", "Pd", "Pd", "Pd", "Pd", "Pd", "Pd", "Pd", "Pd", "Pd", "Pd", "Pd", "Pd", "Pd", "Pd", "Pd", "Pd", "Se", "Se", "Cd", "Cd", "Cd", "Cd", "Se", "Se", "Se", "Se", "Cd", "Cd", "Cd", "Cd", "Se", "Se", "Se", "Se", "Cd", "Cd", "Cd", "Cd", "Se", "Se", "Se", "Se", "Cd", "Cd", "Cd", "Cd", "Se", "Se", "Se", "Se", "Cd", "Cd", "Cd", "Cd", "Se", "Se", "Se", "Se", "Cd", "Cd", "Cd", "Cd", "Se", "Se", "Se", "Se", "Cd", "Cd", "Cd", "Cd", "Pd", "Se", "Se", "Se", "Se", "Pd", "Pd", "Pd", "Pd", "Pd", "Pd", "Pd", "Pd", "Pd", "Pd", "Pd", "Pd", "Pd", "Pd", "Pd", "Pd", "Pd", "Pd", "Pd", "Pd", "Pd", "Pd", "Pd", "Pd", "Pd", "Pd", "Pd", "Pd", "Pd", "Pd", "Pd", "Pd", "Pd", "Pd", "Pd", "Pd"], "cartesian_positions_angstrom": [[-5.432, 1.952, -16.282], [-5.432, 5.704, -16.282], [-8.346, 1.97, -16.224], [-2.523, 1.92, -16.223], [-2.524, 5.737, -16.222], [-8.344, 5.686, -16.219], [-3.971, 3.829, -14.918], [-6.891, 0.066, -14.919], [-6.894, 3.826, -14.852], [-3.974, 0.064, -14.858], [-1.08, 3.828, -14.776], [-1.094, 0.063, -14.767], [-5.433, 5.71, -13.414], [-5.426, 1.947, -13.413], [-2.516, 5.738, -13.342], [-8.349, 1.974, -13.345], [-2.52, 1.918, -13.338], [-8.344, 5.68, -13.342], [-3.999, 3.834, -12.469], [-6.863, 0.069, -12.469], [-3.974, 0.06, -11.917], [-6.889, 3.823, -11.919], [-1.05, 0.066, -11.859], [-1.121, 3.83, -11.862], [-0.094, 0.013, -9.312], [-2.08, 3.777, -9.315], [-4.371, -0.007, -9.284], [-6.497, 3.757, -9.285], [-6.595, 6.281, -8.451], [-8.664, 2.493, -8.388], [-2.204, 6.256, -8.388], [-4.272, 2.517, -8.451], [-6.519, 6.273, -5.757], [-8.692, 2.509, -5.757], [-2.173, 6.273, -5.757], [-4.346, 2.509, -5.757], [-4.346, 0.0, -4.877], [-6.519, 3.764, -4.877], [0.0, 0.0, -4.877], [-2.173, 3.764, -4.877], [-4.346, 0.0, -2.212], [-6.519, 3.764, -2.212], [0.0, 0.0, -2.212], [-2.173, 3.764, -2.212], [-6.519, 6.273, -1.332], [-8.692, 2.509, -1.332], [-2.173, 6.273, -1.332], [-4.346, 2.509, -1.332], [-6.519, 6.273, 1.332], [-8.692, 2.509, 1.332], [-2.173, 6.273, 1.332], [-4.346, 2.509, 1.332], [-4.346, 0.0, 2.212], [-6.519, 3.764, 2.212], [0.0, 0.0, 2.212], [-2.173, 3.764, 2.212], [-4.346, 0.0, 4.877], [-6.519, 3.764, 4.877], [0.0, 0.0, 4.877], [-2.173, 3.764, 4.877], [-6.519, 6.273, 5.757], [-8.692, 2.509, 5.757], [-2.173, 6.273, 5.757], [-4.346, 2.509, 5.757], [-6.604, 6.298, 8.366], [-8.663, 2.654, 8.399], [-2.089, 6.236, 8.423], [-4.125, 2.603, 8.485], [-4.338, 7.441, 8.983], [-6.382, 3.75, 9.264], [-0.056, 0.157, 9.327], [-1.941, 3.938, 9.824], [-4.692, 1.586, 11.049], [-2.11, 1.422, 11.428], [-4.478, 5.317, 11.449], [-7.212, 1.479, 11.482], [-7.979, 5.294, 11.488], [-6.153, 3.597, 12.276], [-3.166, 3.51, 12.378], [-0.435, 7.239, 12.355], [-0.451, 3.374, 12.341], [-6.089, 7.062, 12.419], [-3.275, 7.137, 12.533], [-4.722, 1.611, 13.873], [-1.776, 5.319, 13.874], [-1.824, 1.56, 13.908], [-7.563, 1.568, 13.885], [-7.647, 5.32, 13.926], [-4.683, 5.276, 13.968], [-0.359, 7.206, 15.279], [-6.147, 3.432, 15.298], [-0.358, 3.432, 15.28], [-3.23, 3.439, 15.305], [-6.126, 7.209, 15.295], [-3.251, 7.195, 15.318], [-7.576, 5.318, 16.654], [-7.593, 1.551, 16.642], [-1.792, 5.316, 16.674], [-1.798, 1.553, 16.658], [-4.702, 5.312, 16.697], [-4.684, 1.56, 16.674], [-0.337, 3.43, 18.046], [-0.34, 7.203, 18.046], [-3.241, 3.44, 18.083], [-3.24, 7.197, 18.081], [-6.135, 3.429, 18.079], [-6.133, 7.207, 18.074], [-1.793, 1.555, 19.457], [-1.793, 5.316, 19.466], [-4.696, 1.555, 19.499], [-4.672, 5.317, 19.51], [-7.566, 1.553, 19.459], [-7.584, 5.319, 19.45]]}}, {"contact_face": "(111)", "contact_strains_percent": [3.0, 3.0], "area_angstrom2": 49.1, "formula": "Cd21Pd46Se23", "electron_barrier_eV": 0.27, "hole_barrier_eV": 1.15, "interface_energy_J_per_m2": 0.37, "rough_electron_barrier_at_the_opposite_face_eV": 0.18, "depth_of_the_deepest_atom_whose_bonding_differs_from_the_bulks_angstrom": 3.5, "k_mesh": [4, 4, 1], "largest_force_eV_per_angstrom": 0.064, "relaxation_settled": true, "thickest_mixed_layer_angstrom": 2.2, "contact_atoms": 46, "contact_atoms_over_3.6_angstrom_from_the_semiconductors": 25, "structure_from_the_learned_potential": {"lattice_angstrom": [[0.0, 7.528, 0.0], [-6.519, -3.764, 0.0], [-0.729, 2.646, 39.192]], "species": ["Pd", "Pd", "Pd", "Pd", "Pd", "Pd", "Pd", "Pd", "Pd", "Pd", "Pd", "Pd", "Pd", "Cd", "Se", "Se", "Cd", "Cd", "Pd", "Se", "Se", "Se", "Cd", "Cd", "Cd", "Se", "Se", "Se", "Cd", "Cd", "Cd", "Se", "Se", "Se", "Cd", "Cd", "Cd", "Se", "Se", "Se", "Cd", "Cd", "Cd", "Se", "Se", "Se", "Cd", "Cd", "Cd", "Se", "Se", "Se", "Cd", "Cd", "Cd", "Pd", "Pd", "Pd", "Pd", "Se", "Se", "Se", "Pd", "Pd", "Pd", "Pd", "Pd", "Pd", "Pd", "Pd", "Pd", "Pd", "Pd", "Pd", "Pd", "Pd", "Pd", "Pd", "Pd", "Pd", "Pd", "Pd", "Pd", "Pd", "Pd", "Pd", "Pd", "Pd", "Pd", "Pd"], "cartesian_positions_angstrom": [[-5.008, 1.926, -16.338], [-0.364, 3.563, -16.334], [-2.205, 1.403, -16.328], [-5.919, -2.881, -16.323], [-3.159, 4.129, -16.311], [-1.256, 6.282, -16.292], [-4.058, -0.733, -16.272], [-3.438, 2.421, -14.163], [-0.707, 1.902, -14.117], [-5.353, 0.385, -14.077], [-6.218, 3.005, -14.066], [-2.495, -0.211, -14.001], [-4.379, -2.254, -14.011], [-1.61, 4.704, -14.001], [-4.49, 3.534, -12.303], [-6.113, -0.969, -12.184], [-3.775, 0.672, -11.785], [-0.933, 0.068, -11.788], [-2.051, 3.001, -11.814], [-2.148, 3.768, -9.409], [-0.042, 0.015, -9.29], [-4.316, 0.063, -9.257], [-6.55, -1.224, -8.421], [-2.178, 6.263, -8.403], [-4.298, 2.577, -8.41], [-6.519, -1.255, -5.757], [-2.173, 6.273, -5.757], [-4.346, 2.509, -5.757], [-4.346, 0.0, -4.877], [0.0, 0.0, -4.877], [-2.173, 3.764, -4.877], [-4.346, 0.0, -2.212], [0.0, 0.0, -2.212], [-2.173, 3.764, -2.212], [-6.519, -1.255, -1.332], [-2.173, 6.273, -1.332], [-4.346, 2.509, -1.332], [-6.519, -1.255, 1.332], [-2.173, 6.273, 1.332], [-4.346, 2.509, 1.332], [-4.346, 0.0, 2.212], [0.0, 0.0, 2.212], [-2.173, 3.764, 2.212], [-4.346, 0.0, 4.877], [0.0, 0.0, 4.877], [-2.173, 3.764, 4.877], [-6.519, -1.255, 5.757], [-2.173, 6.273, 5.757], [-4.346, 2.509, 5.757], [-6.507, -1.239, 8.415], [-2.188, 6.206, 8.458], [-4.366, 2.561, 8.434], [-4.306, 0.044, 9.208], [-0.076, 0.036, 9.279], [-2.161, 3.693, 9.376], [-0.486, 1.879, 11.606], [-3.302, 2.567, 11.699], [-6.135, 2.905, 11.817], [-5.018, 0.236, 11.824], [-2.408, 0.273, 12.076], [-0.947, 4.42, 12.072], [-4.603, -2.666, 12.078], [-2.628, 5.688, 13.914], [-1.679, 3.017, 14.038], [-0.806, 0.309, 14.084], [-5.427, -1.359, 14.083], [-4.508, 3.498, 14.12], [-3.566, 0.889, 14.135], [-6.318, 1.364, 14.153], [-0.122, 3.502, 16.296], [-1.106, 6.217, 16.282], [-2.921, 4.085, 16.265], [-4.797, 1.917, 16.31], [-2.003, 1.416, 16.298], [-3.859, -0.793, 16.271], [-5.758, -2.95, 16.3], [-1.387, 4.605, 18.478], [-2.331, -0.236, 18.484], [-4.174, -2.393, 18.47], [-6.059, 2.983, 18.492], [-3.244, 2.458, 18.495], [-5.108, 0.294, 18.487], [-0.452, 1.905, 18.484], [-2.64, 5.674, 20.675], [-3.56, 0.844, 20.691], [-5.421, -1.323, 20.665], [-0.78, 0.3, 20.676], [-4.495, 3.516, 20.665], [-6.342, 1.374, 20.676], [-1.682, 2.991, 20.667]]}, "structure_relaxed_in_r2scan": {"lattice_angstrom": [[0.0, 7.528, 0.0], [-6.519, -3.764, 0.0], [-0.756, 2.687, 39.203]], "species": ["Pd", "Pd", "Pd", "Pd", "Pd", "Pd", "Pd", "Pd", "Pd", "Pd", "Pd", "Pd", "Pd", "Cd", "Se", "Se", "Cd", "Cd", "Pd", "Se", "Se", "Se", "Cd", "Cd", "Cd", "Se", "Se", "Se", "Cd", "Cd", "Cd", "Se", "Se", "Se", "Cd", "Cd", "Cd", "Se", "Se", "Se", "Cd", "Cd", "Cd", "Se", "Se", "Se", "Cd", "Cd", "Cd", "Se", "Se", "Se", "Cd", "Cd", "Cd", "Pd", "Pd", "Pd", "Pd", "Se", "Se", "Se", "Pd", "Pd", "Pd", "Pd", "Pd", "Pd", "Pd", "Pd", "Pd", "Pd", "Pd", "Pd", "Pd", "Pd", "Pd", "Pd", "Pd", "Pd", "Pd", "Pd", "Pd", "Pd", "Pd", "Pd", "Pd", "Pd", "Pd", "Pd"], "cartesian_positions_angstrom": [[-5.009, 1.922, -16.332], [-0.361, 3.559, -16.336], [-2.198, 1.392, -16.319], [-5.923, -2.889, -16.321], [-3.153, 4.109, -16.317], [-1.257, 6.27, -16.304], [-4.057, -0.755, -16.278], [-3.434, 2.415, -14.175], [-0.715, 1.901, -14.129], [-5.359, 0.369, -14.093], [-6.227, 3.004, -14.078], [-2.51, -0.212, -14.013], [-4.362, -2.286, -14.001], [-1.603, 4.698, -14.04], [-4.493, 3.474, -12.279], [-6.092, -0.988, -12.179], [-3.808, 0.694, -11.802], [-0.916, 0.095, -11.806], [-2.028, 3.054, -11.824], [-2.158, 3.79, -9.386], [-0.054, 0.027, -9.277], [-4.314, 0.073, -9.251], [-6.553, -1.206, -8.43], [-2.182, 6.267, -8.397], [-4.31, 2.592, -8.414], [-6.519, -1.255, -5.757], [-2.173, 6.273, -5.757], [-4.346, 2.509, -5.757], [-4.346, 0.0, -4.877], [0.0, 0.0, -4.877], [-2.173, 3.764, -4.877], [-4.346, 0.0, -2.212], [0.0, 0.0, -2.212], [-2.173, 3.764, -2.212], [-6.519, -1.255, -1.332], [-2.173, 6.273, -1.332], [-4.346, 2.509, -1.332], [-6.519, -1.255, 1.332], [-2.173, 6.273, 1.332], [-4.346, 2.509, 1.332], [-4.346, 0.0, 2.212], [0.0, 0.0, 2.212], [-2.173, 3.764, 2.212], [-4.346, 0.0, 4.877], [0.0, 0.0, 4.877], [-2.173, 3.764, 4.877], [-6.519, -1.255, 5.757], [-2.173, 6.273, 5.757], [-4.346, 2.509, 5.757], [-6.533, -1.233, 8.404], [-2.2, 6.22, 8.445], [-4.391, 2.56, 8.399], [-4.338, 0.047, 9.236], [-0.074, 0.036, 9.345], [-2.199, 3.7, 9.394], [-0.496, 1.821, 11.63], [-3.267, 2.524, 11.726], [-6.061, 2.89, 11.851], [-5.056, 0.231, 11.841], [-2.423, 0.209, 12.083], [-1.003, 4.404, 12.07], [-4.6, -2.628, 12.067], [-2.608, 5.683, 13.968], [-1.649, 3.004, 14.055], [-0.788, 0.295, 14.075], [-5.414, -1.373, 14.095], [-4.473, 3.509, 14.13], [-3.558, 0.884, 14.134], [-6.306, 1.36, 14.164], [-0.094, 3.496, 16.312], [-1.09, 6.216, 16.296], [-2.908, 4.082, 16.287], [-4.776, 1.916, 16.315], [-1.985, 1.41, 16.299], [-3.842, -0.788, 16.287], [-5.752, -2.966, 16.312], [-1.375, 4.619, 18.478], [-2.328, -0.216, 18.486], [-4.171, -2.387, 18.479], [-6.051, 2.992, 18.503], [-3.233, 2.47, 18.496], [-5.1, 0.301, 18.496], [-0.454, 1.914, 18.495], [-2.643, 5.692, 20.68], [-3.572, 0.86, 20.701], [-5.434, -1.312, 20.676], [-0.79, 0.315, 20.688], [-4.504, 3.53, 20.688], [-6.354, 1.385, 20.681], [-1.699, 3.016, 20.677]]}}, {"contact_face": "(110)", "contact_strains_percent": [-1.7, -3.7], "area_angstrom2": 81.8, "formula": "Cd35Pd73Se38", "electron_barrier_eV": -0.06, "hole_barrier_eV": 1.48, "interface_energy_J_per_m2": 0.4, "rough_electron_barrier_at_the_opposite_face_eV": -0.02, "depth_of_the_deepest_atom_whose_bonding_differs_from_the_bulks_angstrom": 4.4, "k_mesh": [4, 4, 1], "largest_force_eV_per_angstrom": 0.036, "relaxation_settled": true, "thickest_mixed_layer_angstrom": 1.1, "contact_atoms": 73, "contact_atoms_over_3.6_angstrom_from_the_semiconductors": 40, "structure_from_the_learned_potential": {"lattice_angstrom": [[0.0, 7.528, 0.0], [-10.865, -3.764, 0.0], [-0.62, -1.997, 37.695]], "species": ["Pd", "Pd", "Pd", "Pd", "Pd", "Pd", "Pd", "Pd", "Pd", "Pd", "Pd", "Pd", "Pd", "Pd", "Pd", "Pd", "Pd", "Pd", "Pd", "Pd", "Pd", "Pd", "Pd", "Pd", "Se", "Se", "Se", "Cd", "Cd", "Cd", "Cd", "Cd", "Se", "Se", "Se", "Se", "Se", "Cd", "Cd", "Cd", "Cd", "Cd", "Se", "Se", "Se", "Se", "Se", "Cd", "Cd", "Cd", "Cd", "Cd", "Se", "Se", "Se", "Se", "Se", "Cd", "Cd", "Cd", "Cd", "Cd", "Se", "Se", "Se", "Se", "Se", "Cd", "Cd", "Cd", "Cd", "Cd", "Se", "Se", "Se", "Se", "Se", "Cd", "Cd", "Cd", "Cd", "Cd", "Se", "Se", "Se", "Se", "Se", "Cd", "Cd", "Cd", "Cd", "Cd", "Pd", "Pd", "Se", "Se", "Se", "Se", "Se", "Pd", "Pd", "Pd", "Pd", "Pd", "Pd", "Pd", "Pd", "Pd", "Pd", "Pd", "Pd", "Pd", "Pd", "Pd", "Pd", "Pd", "Pd", "Pd", "Pd", "Pd", "Pd", "Pd", "Pd", "Pd", "Pd", "Pd", "Pd", "Pd", "Pd", "Pd", "Pd", "Pd", "Pd", "Pd", "Pd", "Pd", "Pd", "Pd", "Pd", "Pd", "Pd", "Pd", "Pd", "Pd", "Pd", "Pd"], "cartesian_positions_angstrom": [[-5.707, -1.823, -16.493], [-2.981, 5.702, -16.497], [-2.98, 1.949, -16.496], [-5.707, 1.946, -16.492], [-8.432, -1.828, -16.437], [-0.258, 1.954, -16.441], [-0.258, 5.696, -16.44], [-8.432, 1.952, -16.436], [-4.345, 3.824, -15.074], [-4.344, 0.06, -15.072], [-1.62, 0.059, -15.059], [-7.07, 0.059, -15.052], [-1.616, 3.824, -15.04], [-7.073, 3.825, -15.038], [-9.779, 0.061, -14.951], [-9.776, 3.825, -14.95], [-5.703, 1.94, -13.519], [-2.987, 5.708, -13.522], [-2.989, 1.941, -13.522], [-5.705, -1.819, -13.52], [-8.437, 2.015, -13.446], [-0.256, 2.014, -13.449], [-0.257, 5.636, -13.445], [-8.435, -1.892, -13.443], [-7.06, 0.065, -12.585], [-1.633, 0.065, -12.591], [-4.346, 3.83, -12.556], [-4.344, 0.061, -11.891], [-7.056, 3.825, -11.884], [-1.638, 3.824, -11.885], [-9.835, 3.833, -11.842], [-9.726, 0.07, -11.844], [-8.764, 0.007, -9.334], [-10.803, 3.771, -9.335], [-4.351, -0.019, -9.288], [-6.551, 3.753, -9.299], [-2.151, 3.752, -9.301], [-10.861, -1.283, -8.375], [-6.575, -1.259, -8.429], [-8.706, 2.48, -8.374], [-2.126, 6.268, -8.429], [-4.351, 2.509, -8.426], [-10.865, -1.255, -5.757], [-6.519, -1.255, -5.757], [-8.692, 2.509, -5.757], [-2.173, 6.273, -5.757], [-4.346, 2.509, -5.757], [-8.692, 0.0, -4.877], [-4.346, 0.0, -4.877], [-6.519, 3.764, -4.877], [0.0, 0.0, -4.877], [-2.173, 3.764, -4.877], [-8.692, 0.0, -2.212], [-4.346, 0.0, -2.212], [-6.519, 3.764, -2.212], [0.0, 0.0, -2.212], [-2.173, 3.764, -2.212], [-10.865, -1.255, -1.332], [-6.519, -1.255, -1.332], [-8.692, 2.509, -1.332], [-2.173, 6.273, -1.332], [-4.346, 2.509, -1.332], [-10.865, -1.255, 1.332], [-6.519, -1.255, 1.332], [-8.692, 2.509, 1.332], [-2.173, 6.273, 1.332], [-4.346, 2.509, 1.332], [-8.692, 0.0, 2.212], [-4.346, 0.0, 2.212], [-6.519, 3.764, 2.212], [0.0, 0.0, 2.212], [-2.173, 3.764, 2.212], [-8.692, 0.0, 4.877], [-4.346, 0.0, 4.877], [-6.519, 3.764, 4.877], [0.0, 0.0, 4.877], [-2.173, 3.764, 4.877], [-10.865, -1.255, 5.757], [-6.519, -1.255, 5.757], [-8.692, 2.509, 5.757], [-2.173, 6.273, 5.757], [-4.346, 2.509, 5.757], [-10.818, -1.203, 8.443], [-6.532, -1.238, 8.422], [-8.794, 2.493, 8.5], [-2.193, 6.324, 8.458], [-4.438, 2.602, 8.382], [-4.365, 0.093, 9.192], [-2.203, 3.671, 9.245], [-0.054, 0.112, 9.414], [-6.643, 3.837, 9.382], [-8.648, -0.191, 9.601], [-7.972, 1.967, 11.095], [-2.14, 5.632, 11.11], [-4.827, 5.62, 11.549], [-10.475, 1.662, 11.6], [-5.492, 1.833, 11.556], [-2.058, 1.794, 11.545], [-8.955, -2.621, 12.154], [-0.524, 0.064, 12.311], [-6.564, 3.902, 12.394], [-9.033, -0.211, 12.427], [-3.641, 3.648, 12.451], [-3.559, 0.025, 12.46], [-6.402, -0.155, 12.554], [-0.887, 3.628, 12.636], [-7.721, 1.856, 13.951], [-2.219, 5.645, 13.988], [-10.377, 1.858, 14.026], [-5.018, 1.855, 14.019], [-4.928, 5.576, 14.054], [-2.248, 1.783, 14.079], [-10.376, -1.968, 14.14], [-7.676, -1.935, 14.152], [-9.04, -0.014, 15.493], [-3.595, 3.717, 15.464], [-6.326, -0.03, 15.484], [-3.609, -0.055, 15.477], [-6.332, 3.691, 15.486], [-0.892, 3.722, 15.501], [-0.882, -0.077, 15.508], [-9.035, 3.67, 15.538], [-2.243, 1.828, 16.906], [-2.254, 5.595, 16.906], [-4.954, 1.837, 16.89], [-4.974, 5.59, 16.892], [-7.678, 1.824, 16.926], [-7.684, -1.926, 16.936], [-10.402, 1.822, 16.94], [-10.394, -1.93, 16.944], [-3.604, -0.053, 18.338], [-3.606, 3.716, 18.338], [-6.317, -0.049, 18.346], [-6.324, 3.71, 18.35], [-9.041, -0.05, 18.377], [-9.042, 3.71, 18.384], [-0.893, 3.717, 18.367], [-0.889, -0.059, 18.373], [-4.964, 5.594, 19.775], [-4.962, 1.829, 19.783], [-7.689, -1.932, 19.813], [-7.684, 1.828, 19.795], [-10.394, -1.932, 19.821], [-10.404, 1.827, 19.831], [-2.244, 1.83, 19.783], [-2.24, 5.592, 19.807]]}, "structure_relaxed_in_r2scan": {"lattice_angstrom": [[0.0, 7.528, 0.0], [-10.865, -3.764, 0.0], [-0.623, -1.994, 37.719]], "species": ["Pd", "Pd", "Pd", "Pd", "Pd", "Pd", "Pd", "Pd", "Pd", "Pd", "Pd", "Pd", "Pd", "Pd", "Pd", "Pd", "Pd", "Pd", "Pd", "Pd", "Pd", "Pd", "Pd", "Pd", "Se", "Se", "Se", "Cd", "Cd", "Cd", "Cd", "Cd", "Se", "Se", "Se", "Se", "Se", "Cd", "Cd", "Cd", "Cd", "Cd", "Se", "Se", "Se", "Se", "Se", "Cd", "Cd", "Cd", "Cd", "Cd", "Se", "Se", "Se", "Se", "Se", "Cd", "Cd", "Cd", "Cd", "Cd", "Se", "Se", "Se", "Se", "Se", "Cd", "Cd", "Cd", "Cd", "Cd", "Se", "Se", "Se", "Se", "Se", "Cd", "Cd", "Cd", "Cd", "Cd", "Se", "Se", "Se", "Se", "Se", "Cd", "Cd", "Cd", "Cd", "Cd", "Pd", "Pd", "Se", "Se", "Se", "Se", "Se", "Pd", "Pd", "Pd", "Pd", "Pd", "Pd", "Pd", "Pd", "Pd", "Pd", "Pd", "Pd", "Pd", "Pd", "Pd", "Pd", "Pd", "Pd", "Pd", "Pd", "Pd", "Pd", "Pd", "Pd", "Pd", "Pd", "Pd", "Pd", "Pd", "Pd", "Pd", "Pd", "Pd", "Pd", "Pd", "Pd", "Pd", "Pd", "Pd", "Pd", "Pd", "Pd", "Pd", "Pd", "Pd", "Pd", "Pd"], "cartesian_positions_angstrom": [[-5.706, -1.828, -16.519], [-2.984, 5.698, -16.524], [-2.98, 1.947, -16.526], [-5.707, 1.948, -16.52], [-8.43, -1.838, -16.446], [-0.26, 1.953, -16.445], [-0.262, 5.688, -16.444], [-8.429, 1.957, -16.441], [-4.346, 3.822, -15.1], [-4.344, 0.059, -15.092], [-1.615, 0.059, -15.084], [-7.075, 0.056, -15.081], [-1.621, 3.822, -15.047], [-7.069, 3.825, -15.045], [-9.777, 0.056, -14.936], [-9.779, 3.824, -14.932], [-5.702, 1.937, -13.545], [-2.985, 5.712, -13.547], [-2.988, 1.938, -13.547], [-5.704, -1.817, -13.543], [-8.434, 2.006, -13.447], [-0.256, 2.007, -13.444], [-0.259, 5.641, -13.444], [-8.433, -1.89, -13.44], [-7.05, 0.063, -12.588], [-1.642, 0.067, -12.584], [-4.342, 3.827, -12.557], [-4.345, 0.058, -11.923], [-7.044, 3.818, -11.91], [-1.646, 3.822, -11.91], [-9.831, 3.825, -11.859], [-9.725, 0.062, -11.862], [-8.759, 0.011, -9.314], [-10.803, 3.773, -9.312], [-4.348, -0.016, -9.29], [-6.545, 3.756, -9.285], [-2.149, 3.757, -9.286], [-10.859, -1.279, -8.382], [-6.575, -1.252, -8.439], [-8.702, 2.486, -8.381], [-2.122, 6.276, -8.439], [-4.347, 2.514, -8.438], [-10.865, -1.255, -5.757], [-6.519, -1.255, -5.757], [-8.692, 2.509, -5.757], [-2.173, 6.273, -5.757], [-4.346, 2.509, -5.757], [-8.692, 0.0, -4.877], [-4.346, 0.0, -4.877], [-6.519, 3.764, -4.877], [0.0, 0.0, -4.877], [-2.173, 3.764, -4.877], [-8.692, 0.0, -2.212], [-4.346, 0.0, -2.212], [-6.519, 3.764, -2.212], [0.0, 0.0, -2.212], [-2.173, 3.764, -2.212], [-10.865, -1.255, -1.332], [-6.519, -1.255, -1.332], [-8.692, 2.509, -1.332], [-2.173, 6.273, -1.332], [-4.346, 2.509, -1.332], [-10.865, -1.255, 1.332], [-6.519, -1.255, 1.332], [-8.692, 2.509, 1.332], [-2.173, 6.273, 1.332], [-4.346, 2.509, 1.332], [-8.692, 0.0, 2.212], [-4.346, 0.0, 2.212], [-6.519, 3.764, 2.212], [0.0, 0.0, 2.212], [-2.173, 3.764, 2.212], [-8.692, 0.0, 4.877], [-4.346, 0.0, 4.877], [-6.519, 3.764, 4.877], [0.0, 0.0, 4.877], [-2.173, 3.764, 4.877], [-10.865, -1.255, 5.757], [-6.519, -1.255, 5.757], [-8.692, 2.509, 5.757], [-2.173, 6.273, 5.757], [-4.346, 2.509, 5.757], [-10.819, -1.217, 8.415], [-6.519, -1.227, 8.405], [-8.806, 2.513, 8.487], [-2.202, 6.348, 8.45], [-4.443, 2.615, 8.361], [-4.361, 0.117, 9.242], [-2.195, 3.676, 9.238], [-0.059, 0.109, 9.471], [-6.65, 3.849, 9.409], [-8.656, -0.22, 9.608], [-7.943, 1.934, 11.042], [-2.17, 5.616, 11.081], [-4.816, 5.595, 11.562], [-10.49, 1.652, 11.579], [-5.494, 1.849, 11.567], [-2.065, 1.783, 11.538], [-8.978, -2.618, 12.128], [-0.55, 0.035, 12.327], [-6.598, 3.885, 12.409], [-9.035, -0.206, 12.418], [-3.639, 3.642, 12.471], [-3.568, 0.015, 12.453], [-6.397, -0.146, 12.554], [-0.908, 3.636, 12.635], [-7.733, 1.855, 13.931], [-2.226, 5.649, 13.988], [-10.383, 1.842, 14.037], [-5.022, 1.845, 14.024], [-4.937, 5.581, 14.06], [-2.242, 1.776, 14.074], [-10.366, -1.951, 14.123], [-7.68, -1.921, 14.134], [-9.04, -0.017, 15.506], [-3.594, 3.715, 15.46], [-6.33, -0.039, 15.488], [-3.609, -0.054, 15.484], [-6.34, 3.698, 15.481], [-0.894, 3.709, 15.51], [-0.879, -0.074, 15.511], [-9.038, 3.674, 15.534], [-2.244, 1.826, 16.915], [-2.256, 5.59, 16.911], [-4.956, 1.839, 16.882], [-4.97, 5.586, 16.89], [-7.676, 1.825, 16.926], [-7.686, -1.928, 16.941], [-10.4, 1.82, 16.95], [-10.4, -1.936, 16.964], [-3.602, -0.051, 18.333], [-3.606, 3.711, 18.335], [-6.319, -0.05, 18.341], [-6.324, 3.713, 18.342], [-9.043, -0.052, 18.389], [-9.042, 3.706, 18.388], [-0.891, 3.717, 18.377], [-0.892, -0.067, 18.384], [-4.967, 5.594, 19.775], [-4.966, 1.829, 19.769], [-7.696, -1.935, 19.816], [-7.688, 1.83, 19.799], [-10.395, -1.936, 19.851], [-10.406, 1.824, 19.861], [-2.239, 1.83, 19.793], [-2.244, 5.591, 19.811]]}}], "notes_on_the_results": {"notes": ["in cell 2 the two interfaces together are rich in the semiconductor's anions, as the search could choose among a face's endings and add atoms; a real contact with fewer to draw on could have another barrier", "at electron barriers under 0.16 eV the Fermi level is inside r²SCAN's own conduction band, whose electrons may hold the barrier up", "in 1 of its 3 cells the two crystals have mixed, so the interface isn't abrupt: the barrier there is that of the mixed layer found, and not of the contact's own crystal and face, and the interface energy includes the heat of that reaction, as far as this thin cell and short search let it go", "the search could add or remove atoms at the chemical potentials given, as if from a reservoir, and the interface energy includes what that gained; had the two crystals been their only source, with pure elements left over, the same cells would give 0.56 J/m², or less if those elements reacted in turn", "the calculated gap is 0.2 to 0.4 eV narrower than the measured one"]}, "run_times": ["structure search with the learned potential PET-MAD, 4 runs (90 to 146 atoms): 355 to 777 s each on 16 vCPUs (AMD EPYC, Intel Xeon).", "r²SCAN relaxation in our DFT code, 3 runs (90 to 146 atoms): 104 to 298 s each on 16 vCPUs (AMD EPYC, Intel Xeon).", "r²SCAN single point in our DFT code (113 atoms): 1,159 s on 16 vCPUs (Intel Xeon).", "r²SCAN single point in our DFT code (90 atoms): 159 s on 16 vCPUs (AMD EPYC).", "r²SCAN single point in our DFT code (146 atoms): 223 s on 60 vCPUs (AMD EPYC)."]}